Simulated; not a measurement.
{"material": "amorphous C₅₇H₃₁Si₁₂ at 1.929 g/cm³", "family": "covalent amorphous films", "design": {"base": "C", "second": "H", "second_percent": 31, "third": "Si", "third_percent": 12, "fourth": null, "fourth_percent": 0, "packing": 76}, "nominal_atomic_percent": {"C": 57.0, "H": 31.0, "Si": 12.0}, "method": "One cell of this glass, which learned potentials quenched from the melt and DFT then relaxed. One cell's values scatter about the glass's. Springs hindered gas molecules from forming while it was hot, and where there is Si they also hinder any O from bonding to C or H. The density is an input. So fast a quench leaves far more dangling bonds than a real film has, and the composition may really crystallise or unmix. VASP then calculated the cells in r²SCAN+rVV10 at one k-point, without spin. A cell counts as relaxed if no force is over 0.15 eV/Å. A learned potential proposes how the ions follow a strain or a field, and directions in which it slides are pinned. That can leave one cell's modulus a fifth too high. The moduli are Voigt's averages, an upper bound. Neighbours are counted within 0.4 Å of the sum of their covalent radii but not across four-membered rings, and their means are over the atoms other than hydrogen. The mean bond length averages each kind of bond's median, and leaves out bonds to hydrogen. The formation energy is from the elements' crystals and molecules, whose runs had their own cutoff and k-meshes, with no correction. The electrons' responses are plain r²SCAN's. The spectrum is of independent electrons on a finer mesh, with the empty bands raised by HSE06's shift. The index is at 633 nm, from ε∞ in a finite field, with that spectrum's dispersion. A defect's absorption can pull a cell's index below √ε∞.", "check_against_measurements": {"summary": "Against measurements on deposited films, at their measured densities, this method's mean error, and its root-mean-square error in a change, were: Young's modulus 15% high and 31% (9 cases, and 4 with no value); index 31% high and 76% (10 cases, and 7 with no value); dielectric constant κ 4% low and 23% (13 cases, and 1 with no value). Over amorphous materials of all sorts, they were 1% high and 2% for 50 bond lengths, and 1% high and 13% for 53 coordination numbers. The index did no better than predicting no change. No formation energy or thermal conductivity was compared.", "properties": {"Young's modulus": {"bar": "missed, with an error in a change of 31%, against a bar of 22% and 143% for predicting no change", "least_change_taken_as_resolved": "37%"}, "dielectric constant κ": {"bar": "missed, with an error in a change of 23%, against a bar of 15% and 40% for predicting no change", "least_change_taken_as_resolved": "27%"}, "mean bond length": {"bar": "missed, with an error in a change of 2.7% among films, against a bar of 2% and 22% for predicting no change", "least_change_taken_as_resolved": "4%"}, "mean coordination number": {"bar": "missed, with an error in a change of 13% (15% among films), against a bar of 10% and 69% for predicting no change", "least_change_taken_as_resolved": "17%"}}, "failed": {"refractive index": "an error in a change of 76%, against a bar of 3.5% and 18% for predicting no change"}}, "atoms_in_the_cell": {"C": 74, "H": 40, "Si": 16}, "density_g_per_cm3": 1.929, "youngs_modulus_gpa": 119.587, "mean_coordination": 3.422, "mean_bond_length_angstrom": 1.664, "formation_energy_ev_per_atom": 0.255, "pressure_gpa": -0.876, "bulk_modulus_gpa": 86.861, "shear_modulus_gpa": 47.061, "failures": [], "structure_from_the_learned_potential": {"cubic_cell_side_angstrom": 10.587, "positions_angstrom": {"C": [[8.001, 2.758, 3.186], [10.297, 8.282, 8.747], [10.556, 8.077, 10.226], [10.501, 5.455, 5.19], [2.621, 6.888, 8.923], [3.148, 5.224, 0.19], [0.117, 0.277, 2.384], [10.264, 6.082, 3.793], [8.2, 4.616, 5.291], [7.464, 7.391, 0.613], [1.079, 5.014, 9.37], [7.517, 8.826, 0.596], [0.335, 9.405, 5.906], [1.15, 0.739, 3.154], [5.322, 6.295, 6.301], [9.373, 0.805, 8.16], [9.364, 4.522, 9.899], [4.256, 4.152, 0.155], [0.392, 2.03, 5.426], [10.399, 5.491, 9.798], [2.451, 0.091, 3.056], [6.784, 2.283, 7.031], [1.439, 5.596, 2.003], [0.342, 7.533, 7.777], [5.265, 0.876, 10.065], [1.726, 9.521, 1.103], [2.874, 1.911, 4.425], [8.829, 6.431, 3.725], [0.218, 1.367, 8.421], [6.637, 2.224, 8.548], [6.166, 5.272, 1.114], [1.274, 1.943, 4.141], [5.027, 4.342, 1.49], [7.458, 9.835, 3.851], [7.155, 4.567, 0.473], [5.174, 8.964, 1.317], [3.693, 7.834, 9.191], [1.373, 5.085, 5.339], [6.244, 6.741, 1.139], [1.795, 7.203, 7.703], [0.12, 5.233, 2.596], [1.184, 3.685, 8.946], [6.644, 2.657, 3.906], [3.318, 0.514, 4.023], [2.095, 4.783, 1.182], [8.267, 5.156, 10.544], [5.289, 4.924, 5.551], [4.965, 7.47, 5.433], [1.417, 9.924, 6.411], [3.776, 8.417, 5.461], [9.847, 6.761, 10.303], [8.66, 9.732, 0.068], [9.784, 8.835, 5.559], [4.154, 0.474, 0.405], [9.469, 3.203, 9.462], [4.077, 9.947, 1.23], [7.915, 5.772, 4.461], [8.276, 0.683, 0.306], [5.471, 2.225, 9.427], [5.15, 7.577, 1.519], [2.358, 5.735, 9.587], [0.347, 9.846, 1.356], [9.896, 2.863, 5.767], [5.885, 8.048, 4.642], [3.841, 8.959, 8.428], [8.515, 6.542, 0.123], [2.748, 9.868, 1.904], [0.115, 2.797, 8.926], [3.559, 2.799, 3.342], [4.57, 3.39, 9.648], [6.156, 9.236, 4.136], [9.531, 4.256, 5.436], [6.41, 9.538, 1.009], [10.037, 9.258, 0.465]], "H": [[8.835, 2.435, 3.801], [4.137, 3.777, 8.723], [7.411, 0.212, 3.349], [0.719, 0.754, 9.188], [3.274, 1.116, 0.418], [0.259, 7.014, 3.747], [6.514, 1.609, 4.212], [8.504, 7.199, 3.037], [8.012, 2.143, 2.289], [3.502, 3.857, 3.621], [5.249, 5.158, 4.483], [1.752, 6.635, 2.101], [3.168, 3.558, 6.758], [1.587, 4.68, 6.323], [2.002, 9.142, 0.132], [0.999, 7.844, 10.441], [4.336, 4.856, 2.162], [4.258, 7.123, 1.932], [4.622, 6.221, 7.146], [8.433, 6.733, 6.692], [1.062, 2.828, 3.541], [2.03, 5.933, 5.134], [9.967, 5.385, 1.803], [9.705, 0.65, 2.556], [3.638, 6.107, 0.591], [6.897, 6.112, 4.327], [8.113, 9.178, 3.28], [2.914, 2.727, 2.46], [1.928, 6.372, 7.019], [8.206, 3.774, 2.865], [7.023, 3.498, 0.37], [0.053, 4.167, 2.819], [2.163, 3.333, 8.658], [1.632, 4.322, 4.61], [4.321, 4.481, 5.759], [9.03, 1.167, 0.919], [7.117, 5.944, 8.416], [3.111, 8.211, 4.606], [4.368, 7.613, 10.008], [1.733, 3.767, 1.05]], "Si": [[9.948, 7.09, 6.263], [5.335, 2.679, 2.544], [3.234, 2.163, 6.283], [4.622, 10.112, 4.887], [8.279, 1.772, 9.339], [6.658, 3.613, 5.585], [8.948, 9.594, 8.7], [6.49, 0.794, 0.955], [5.202, 10.242, 8.498], [8.273, 9.987, 5.567], [6.875, 6.865, 7.279], [7.058, 9.152, 7.486], [5.219, 1.043, 6.663], [1.228, 1.129, 6.836], [2.72, 8.718, 6.97], [8.624, 1.551, 6.548]]}}, "structure_relaxed_by_dft": {"cubic_cell_side_angstrom": 10.587, "positions_angstrom": {"C": [[8.016, 2.62, 3.261], [10.349, 8.337, 8.75], [0.01, 8.093, 10.242], [10.528, 5.533, 5.16], [2.657, 6.906, 8.942], [3.168, 5.242, 0.191], [0.145, 0.263, 2.434], [10.292, 6.102, 3.747], [8.226, 4.639, 5.223], [7.464, 7.43, 0.604], [1.085, 5.032, 9.368], [7.54, 8.862, 0.625], [0.349, 9.48, 5.972], [1.178, 0.743, 3.193], [4.828, 6.182, 6.322], [9.382, 0.807, 8.144], [9.348, 4.558, 9.865], [4.279, 4.182, 0.139], [0.409, 2.072, 5.419], [10.402, 5.523, 9.794], [2.479, 0.101, 3.092], [6.783, 2.333, 7.0], [1.449, 5.594, 1.971], [0.381, 7.591, 7.769], [5.297, 0.925, 10.096], [1.76, 9.521, 1.145], [2.913, 1.947, 4.421], [8.851, 6.393, 3.581], [0.224, 1.388, 8.437], [6.636, 2.212, 8.552], [6.182, 5.309, 1.138], [1.31, 1.977, 4.146], [5.041, 4.354, 1.486], [7.362, 9.613, 4.0], [7.168, 4.608, 0.478], [5.209, 9.004, 1.386], [3.745, 7.839, 9.198], [1.402, 5.152, 5.308], [6.256, 6.773, 1.158], [1.82, 7.239, 7.736], [0.144, 5.217, 2.576], [1.182, 3.698, 8.966], [6.635, 2.643, 3.943], [3.363, 0.545, 4.036], [2.125, 4.773, 1.177], [8.246, 5.204, 10.488], [5.173, 4.919, 5.463], [4.703, 7.442, 5.54], [1.441, 9.98, 6.486], [3.637, 8.454, 5.446], [9.869, 6.785, 10.321], [8.696, 9.751, 0.109], [9.82, 8.938, 5.528], [4.194, 0.531, 0.471], [9.446, 3.228, 9.437], [4.114, 9.992, 1.285], [7.931, 5.734, 4.308], [8.328, 0.712, 0.335], [5.506, 2.287, 9.447], [5.171, 7.614, 1.575], [2.375, 5.748, 9.591], [0.378, 9.835, 1.4], [9.934, 2.929, 5.781], [5.994, 7.84, 5.152], [3.87, 8.992, 8.46], [8.512, 6.591, 0.079], [2.78, 9.883, 1.944], [0.103, 2.812, 8.94], [3.583, 2.794, 3.305], [4.563, 3.42, 9.629], [6.107, 9.065, 4.459], [9.56, 4.314, 5.422], [6.445, 9.583, 1.069], [10.066, 9.254, 0.516]], "H": [[8.829, 2.305, 3.911], [4.08, 3.76, 8.707], [7.274, 10.514, 3.391], [0.723, 0.768, 9.203], [3.331, 1.2, 0.506], [0.273, 7.043, 3.673], [6.422, 1.615, 4.299], [8.543, 7.025, 2.755], [8.008, 1.924, 2.422], [3.488, 3.862, 3.537], [5.24, 5.238, 4.415], [1.741, 6.646, 2.041], [3.185, 3.601, 6.796], [1.613, 4.738, 6.294], [2.04, 9.171, 0.162], [1.042, 7.872, 10.482], [4.335, 4.857, 2.155], [4.262, 7.156, 1.962], [4.059, 5.961, 7.06], [8.593, 6.92, 6.728], [1.106, 2.848, 3.516], [2.066, 6.004, 5.12], [9.979, 5.322, 1.783], [9.722, 0.608, 2.617], [3.639, 6.133, 0.607], [6.902, 5.925, 4.05], [8.027, 8.89, 3.522], [2.952, 2.648, 2.416], [1.975, 6.429, 7.029], [8.274, 3.597, 2.846], [7.074, 3.529, 0.419], [0.104, 4.158, 2.851], [2.161, 3.322, 8.699], [1.669, 4.392, 4.572], [4.278, 4.295, 5.483], [9.078, 1.216, 0.942], [7.271, 5.775, 7.296], [2.86, 8.262, 4.685], [4.45, 7.599, 9.989], [1.778, 3.748, 1.052]], "Si": [[9.968, 7.171, 6.252], [5.365, 2.706, 2.545], [3.245, 2.208, 6.297], [4.582, 10.059, 4.921], [8.286, 1.748, 9.344], [6.652, 3.673, 5.579], [8.979, 9.591, 8.737], [6.533, 0.836, 0.961], [5.244, 10.28, 8.566], [8.269, 9.996, 5.656], [6.543, 6.974, 6.78], [7.069, 9.109, 7.617], [5.234, 1.06, 6.698], [1.21, 1.169, 6.842], [2.7, 8.775, 7.027], [8.621, 1.592, 6.554]]}}, "run_times": ["melt and quenches on learned NEPs in LAMMPS, and an anneal on PET-MAD-S 1.6, 6 runs (128 to 130 atoms): 4,321 to 5,590 s each on 4 vCPUs (Intel Xeon).", "r²SCAN+rVV10 relaxation in VASP, 5 runs (128 to 130 atoms): 338 to 735 s each on 16 vCPUs (AMD EPYC, Intel Xeon).", "r²SCAN response to a field in VASP, with no result, 2 runs: 60 to 104 s each on 16 vCPUs (AMD EPYC, Intel Xeon).", "r²SCAN+rVV10 elastic constants in VASP, 5 runs (128 to 130 atoms): 651 to 1,120 s each on 16 vCPUs (AMD EPYC, Intel Xeon).", "HSE06 levels in VASP, 3 runs (128 to 130 atoms): 78 to 114 s each on 16 vCPUs (AMD EPYC, Intel Xeon).", "r²SCAN optical spectrum in VASP, 3 runs (128 to 130 atoms): 369 to 629 s each on 16 vCPUs (AMD EPYC).", "r²SCAN response to a field in VASP (128 atoms): 2,878 s on 16 vCPUs (AMD EPYC).", "r²SCAN+rVV10 force constants in VASP (128 atoms): 2,181 s on 16 vCPUs (AMD EPYC)."]}